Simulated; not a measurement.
{"series": "on α-cristobalite SiO₂(101) with 4.9 single silanols per nm²: first a precursor of Al binds at O–H and loses Me as CH₄; and in this step an H atom takes the grafted group's Me, as CH₄", "what_changes": "the rest of the precursor", "about": "These values are gathered from the members' own records, and the series may have further members that aren't given here. A pair of members is compared in the methods that have both. The methods disagree on it if two put it in opposite orders, each by more than any stated margin, and it's otherwise too close to tell if one is within that margin. Signs are counted likewise. A percentage is null where the mean size is within the margin. Agreement between methods doesn't show that they're right.", "quantities": [{"quantity": "the barrier from the lowest earlier minimum on the surface to the saddle, in eV", "methods_and_checks": ["Plane-wave PAW DFT on slabs in the DFT code, with no zero-point terms. A learned potential proposed the structures, r²SCAN+rVV10 converged them, and any other method is a single point on those. This sort of step hasn't been checked against measurements. Where 17 of our saddles' energies from the gas were set against experiments, mostly for small molecules on silicon and metals, r²SCAN+rVV10 was off by 0.38 eV on average (70% of their mean size), and too low in 16. On the same structures the error was 0.30 eV (55%) in rev-vdW-DF2, 0.28 eV (51%) in RPBE. RPBE has no dispersion term, so can put a state that dispersion binds, as it does a large adsorbed molecule, far too high. The methods' agreement is therefore also counted without it."], "members": [{"member": "AlMe₂(OiPr) monomer", "r²SCAN+rVV10": 0.72, "HSE06-D3(BJ)": 0.81, "rev-vdW-DF2": 0.6, "RPBE": 0.73}, {"member": "AlMe₃ monomer", "r²SCAN+rVV10": 0.65, "HSE06-D3(BJ)": 0.75, "rev-vdW-DF2": 0.52, "RPBE": 0.61, "ωB97M-V": 0.89}]}, {"quantity": "the largest rise on the whole way from the reactants to the products, any desorption included, in eV", "methods_and_checks": ["Plane-wave PAW DFT on slabs in the DFT code, with no zero-point terms. A learned potential proposed the structures, r²SCAN+rVV10 converged them, and any other method is a single point on those. This sort of step hasn't been checked against measurements. Where 17 of our saddles' energies from the gas were set against experiments, mostly for small molecules on silicon and metals, r²SCAN+rVV10 was off by 0.38 eV on average (70% of their mean size), and too low in 16. On the same structures the error was 0.30 eV (55%) in rev-vdW-DF2, 0.28 eV (51%) in RPBE. RPBE has no dispersion term, so can put a state that dispersion binds, as it does a large adsorbed molecule, far too high. The methods' agreement is therefore also counted without it."], "members": [{"member": "AlMe₂(OiPr) monomer", "r²SCAN+rVV10": 0.72, "HSE06-D3(BJ)": 0.84, "rev-vdW-DF2": 0.6, "RPBE": 0.83, "ωB97M-V": 1.06}, {"member": "AlMe₃ monomer", "r²SCAN+rVV10": 0.65, "HSE06-D3(BJ)": 0.75, "rev-vdW-DF2": 0.52, "RPBE": 0.68, "ωB97M-V": 0.95}], "agreement": {"margin": 0.03, "all methods but RPBE": {"on_each_member's_sign": {"agree": 2, "disagree": 0}, "on_each_pair's_order": {"agree": 1, "disagree": 0}}, "all methods": {"on_each_member's_sign": {"agree": 2, "disagree": 0}, "on_each_pair's_order": {"agree": 1, "disagree": 0}}, "HSE06-D3(BJ) against r²SCAN+rVV10": {"on_each_member's_sign": {"agree": 2, "disagree": 0}, "on_each_pair's_order": {"agree": 1, "disagree": 0}, "mean_difference": 0.11, "mean_absolute_difference_as_percent_of_the_mean_size": 16.1, "mean_absolute_difference_in_changes_between_members_as_percent_of_their_mean_size": 28.6}, "rev-vdW-DF2 against r²SCAN+rVV10": {"on_each_member's_sign": {"agree": 2, "disagree": 0}, "on_each_pair's_order": {"agree": 1, "disagree": 0}, "mean_difference": -0.125, "mean_absolute_difference_as_percent_of_the_mean_size": 18.2, "mean_absolute_difference_in_changes_between_members_as_percent_of_their_mean_size": 14.3}, "ωB97M-V against r²SCAN+rVV10": {"on_each_member's_sign": {"agree": 2, "disagree": 0}, "on_each_pair's_order": {"agree": 1, "disagree": 0}, "mean_difference": 0.32, "mean_absolute_difference_as_percent_of_the_mean_size": 46.7, "mean_absolute_difference_in_changes_between_members_as_percent_of_their_mean_size": 57.1}, "RPBE against r²SCAN+rVV10": {"on_each_member's_sign": {"agree": 2, "disagree": 0}, "on_each_pair's_order": {"agree": 1, "disagree": 0}, "mean_difference": 0.07, "mean_absolute_difference_as_percent_of_the_mean_size": 10.2, "mean_absolute_difference_in_changes_between_members_as_percent_of_their_mean_size": 114.3}}}, {"quantity": "the saddle's energy from the gas, in eV", "methods_and_checks": ["Plane-wave PAW DFT on slabs in the DFT code, with no zero-point terms. A learned potential proposed the structures, r²SCAN+rVV10 converged them, and any other method is a single point on those. This sort of step hasn't been checked against measurements. Where 17 of our saddles' energies from the gas were set against experiments, mostly for small molecules on silicon and metals, r²SCAN+rVV10 was off by 0.38 eV on average (70% of their mean size), and too low in 16. On the same structures the error was 0.30 eV (55%) in rev-vdW-DF2, 0.28 eV (51%) in RPBE. RPBE has no dispersion term, so can put a state that dispersion binds, as it does a large adsorbed molecule, far too high. The methods' agreement is therefore also counted without it."], "members": [{"member": "AlMe₂(OiPr) monomer", "r²SCAN+rVV10": 0.66, "HSE06-D3(BJ)": 0.84, "rev-vdW-DF2": 0.55, "RPBE": 0.83, "ωB97M-V": 1.06}, {"member": "AlMe₃ monomer", "r²SCAN+rVV10": 0.56, "HSE06-D3(BJ)": 0.72, "rev-vdW-DF2": 0.41, "RPBE": 0.68, "ωB97M-V": 0.95}], "agreement": {"margin": 0.03, "all methods but RPBE": {"on_each_member's_sign": {"agree": 2, "disagree": 0}, "on_each_pair's_order": {"agree": 1, "disagree": 0}}, "all methods": {"on_each_member's_sign": {"agree": 2, "disagree": 0}, "on_each_pair's_order": {"agree": 1, "disagree": 0}}, "HSE06-D3(BJ) against r²SCAN+rVV10": {"on_each_member's_sign": {"agree": 2, "disagree": 0}, "on_each_pair's_order": {"agree": 1, "disagree": 0}, "mean_difference": 0.17, "mean_absolute_difference_as_percent_of_the_mean_size": 27.9, "mean_absolute_difference_in_changes_between_members_as_percent_of_their_mean_size": 20.0}, "rev-vdW-DF2 against r²SCAN+rVV10": {"on_each_member's_sign": {"agree": 2, "disagree": 0}, "on_each_pair's_order": {"agree": 1, "disagree": 0}, "mean_difference": -0.13, "mean_absolute_difference_as_percent_of_the_mean_size": 21.3, "mean_absolute_difference_in_changes_between_members_as_percent_of_their_mean_size": 40.0}, "ωB97M-V against r²SCAN+rVV10": {"on_each_member's_sign": {"agree": 2, "disagree": 0}, "on_each_pair's_order": {"agree": 1, "disagree": 0}, "mean_difference": 0.395, "mean_absolute_difference_as_percent_of_the_mean_size": 64.8, "mean_absolute_difference_in_changes_between_members_as_percent_of_their_mean_size": 10.0}, "RPBE against r²SCAN+rVV10": {"on_each_member's_sign": {"agree": 2, "disagree": 0}, "on_each_pair's_order": {"agree": 1, "disagree": 0}, "mean_difference": 0.145, "mean_absolute_difference_as_percent_of_the_mean_size": 23.8, "mean_absolute_difference_in_changes_between_members_as_percent_of_their_mean_size": 50.0}}}, {"quantity": "the adsorption energy, in eV", "methods_and_checks": ["Plane-wave PAW DFT on slabs in the DFT code, with no zero-point terms. A learned potential proposed the structures, r²SCAN+rVV10 converged them, and any other method is a single point on those. This sort of step hasn't been checked against measurements. Where 17 of our saddles' energies from the gas were set against experiments, mostly for small molecules on silicon and metals, r²SCAN+rVV10 was off by 0.38 eV on average (70% of their mean size), and too low in 16. On the same structures the error was 0.30 eV (55%) in rev-vdW-DF2, 0.28 eV (51%) in RPBE. RPBE has no dispersion term, so can put a state that dispersion binds, as it does a large adsorbed molecule, far too high. The methods' agreement is therefore also counted without it."], "members": [{"member": "AlMe₂(OiPr) monomer", "r²SCAN+rVV10": -0.05, "HSE06-D3(BJ)": 0.03, "rev-vdW-DF2": -0.05, "RPBE": 0.1, "ωB97M-V": 0.12}, {"member": "AlMe₃ monomer", "r²SCAN+rVV10": -0.1, "HSE06-D3(BJ)": -0.02, "rev-vdW-DF2": -0.1, "RPBE": 0.06, "ωB97M-V": 0.05}], "agreement": {"margin": 0.03, "all methods but RPBE": {"on_each_member's_sign": {"agree": 0, "disagree": 2}, "on_each_pair's_order": {"agree": 1, "disagree": 0}}, "all methods": {"on_each_member's_sign": {"agree": 0, "disagree": 2}, "on_each_pair's_order": {"agree": 1, "disagree": 0}}, "HSE06-D3(BJ) against r²SCAN+rVV10": {"on_each_member's_sign": {"agree": 0, "disagree": 0, "too_close_to_tell": 2}, "on_each_pair's_order": {"agree": 1, "disagree": 0}, "mean_difference": 0.08, "mean_absolute_difference_as_percent_of_the_mean_size": 106.7, "mean_absolute_difference_in_changes_between_members_as_percent_of_their_mean_size": 0.0}, "rev-vdW-DF2 against r²SCAN+rVV10": {"on_each_member's_sign": {"agree": 2, "disagree": 0}, "on_each_pair's_order": {"agree": 1, "disagree": 0}, "mean_difference": 0.0, "mean_absolute_difference_as_percent_of_the_mean_size": 0.0, "mean_absolute_difference_in_changes_between_members_as_percent_of_their_mean_size": 0.0}, "ωB97M-V against r²SCAN+rVV10": {"on_each_member's_sign": {"agree": 0, "disagree": 2}, "on_each_pair's_order": {"agree": 1, "disagree": 0}, "mean_difference": 0.16, "mean_absolute_difference_as_percent_of_the_mean_size": 213.3, "mean_absolute_difference_in_changes_between_members_as_percent_of_their_mean_size": 40.0}, "RPBE against r²SCAN+rVV10": {"on_each_member's_sign": {"agree": 0, "disagree": 2}, "on_each_pair's_order": {"agree": 1, "disagree": 0}, "mean_difference": 0.155, "mean_absolute_difference_as_percent_of_the_mean_size": 206.7, "mean_absolute_difference_in_changes_between_members_as_percent_of_their_mean_size": 20.0}}}, {"quantity": "the reaction energy, in eV", "methods_and_checks": ["Plane-wave PAW DFT on slabs in the DFT code, with no zero-point terms. A learned potential proposed the structures, r²SCAN+rVV10 converged them, and any other method is a single point on those. This sort of step hasn't been checked against measurements. Where 17 of our saddles' energies from the gas were set against experiments, mostly for small molecules on silicon and metals, r²SCAN+rVV10 was off by 0.38 eV on average (70% of their mean size), and too low in 16. On the same structures the error was 0.30 eV (55%) in rev-vdW-DF2, 0.28 eV (51%) in RPBE. RPBE has no dispersion term, so can put a state that dispersion binds, as it does a large adsorbed molecule, far too high. The methods' agreement is therefore also counted without it."], "members": [{"member": "AlMe₂(OiPr) monomer", "r²SCAN+rVV10": -0.89, "HSE06-D3(BJ)": -0.8, "rev-vdW-DF2": -1.03, "RPBE": -1.13, "ωB97M-V": -0.66}, {"member": "AlMe₃ monomer", "r²SCAN+rVV10": -0.96, "HSE06-D3(BJ)": -0.89, "rev-vdW-DF2": -1.12, "RPBE": -1.25, "ωB97M-V": -0.74}], "agreement": {"margin": 0.03, "all methods but RPBE": {"on_each_member's_sign": {"agree": 2, "disagree": 0}, "on_each_pair's_order": {"agree": 1, "disagree": 0}}, "all methods": {"on_each_member's_sign": {"agree": 2, "disagree": 0}, "on_each_pair's_order": {"agree": 1, "disagree": 0}}, "HSE06-D3(BJ) against r²SCAN+rVV10": {"on_each_member's_sign": {"agree": 2, "disagree": 0}, "on_each_pair's_order": {"agree": 1, "disagree": 0}, "mean_difference": 0.08, "mean_absolute_difference_as_percent_of_the_mean_size": 8.6, "mean_absolute_difference_in_changes_between_members_as_percent_of_their_mean_size": 28.6}, "rev-vdW-DF2 against r²SCAN+rVV10": {"on_each_member's_sign": {"agree": 2, "disagree": 0}, "on_each_pair's_order": {"agree": 1, "disagree": 0}, "mean_difference": -0.15, "mean_absolute_difference_as_percent_of_the_mean_size": 16.2, "mean_absolute_difference_in_changes_between_members_as_percent_of_their_mean_size": 28.6}, "ωB97M-V against r²SCAN+rVV10": {"on_each_member's_sign": {"agree": 2, "disagree": 0}, "on_each_pair's_order": {"agree": 1, "disagree": 0}, "mean_difference": 0.225, "mean_absolute_difference_as_percent_of_the_mean_size": 24.3, "mean_absolute_difference_in_changes_between_members_as_percent_of_their_mean_size": 14.3}, "RPBE against r²SCAN+rVV10": {"on_each_member's_sign": {"agree": 2, "disagree": 0}, "on_each_pair's_order": {"agree": 1, "disagree": 0}, "mean_difference": -0.265, "mean_absolute_difference_as_percent_of_the_mean_size": 28.6, "mean_absolute_difference_in_changes_between_members_as_percent_of_their_mean_size": 71.4}}}]}